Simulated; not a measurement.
{"formula": "YZn3Al", "space_group": "I4mm", "property": "plasma frequency and Fermi velocity", "method": {"name": "r²SCAN", "program": "The DFT code and BoltzTraP2 26.3.1", "known_error": "In our tests on 28 metals, its plasma frequencies missed the measured ones by 13% in the median and were mostly too high, most of all in the magnets Fe and FeSn, at 1.7 and 2.6 times the measured."}, "notes": ["BoltzTraP2 interpolated the bands from 210 irreducible k-points. The sums over the Fermi surface are at 300 K, without spin–orbit coupling. The plasma frequency is Drude's, unscreened. All electrons are taken to have one mean free path λ, which isn't calculated. Correlations that make electrons heavier are left out."], "values": {"plasma_frequency_eV": 6.13, "rms_fermi_velocity_1e5_m_per_s": 8.89, "resistivity_times_mean_free_path_1e-16_ohm_m2": 12.1, "lowest_plasma_frequency_eV": 5.88, "highest_plasma_frequency_eV": 6.61, "resistivity_times_mean_free_path_along_best_axis_1e-16_ohm_m2": 10.3, "resistivity_times_mean_free_path_along_worst_axis_1e-16_ohm_m2": 13.2}, "structure": {"cell": {"a": 4.155, "c": 10.46}, "sites": [["Y", "2a", 0, 0, 0], ["Zn", "2a", 0, 0, 0.3852], ["Zn", "4b", 0, 0.5, 0.2539], ["Al", "2a", 0, 0, 0.6167]], "relaxed_in": "r²SCAN", "starting_structure": "a calculated one from the Alexandria database"}, "ground_state": {"method": "r²SCAN", "program": "dft", "energy_above_hull_meV_per_atom": 29, "magnetic_order": "none"}, "notes_on_the_results": {"notes": ["The plasma frequency is 5.88 eV in the ab plane and 6.61 along c, with a root mean square of 6.13. On their own k-mesh, these sums have 0.33 states per eV and atom at the Fermi level.", "The resistivity times λ is 13.2 × 10⁻¹⁶ Ω m² in the ab plane and 10.3 along c, with a harmonic mean of 12.1."]}, "run_times": {"this_property": ["r²SCAN single point with band energies, 3 runs (5 atoms, 512 k-points): from 14 s (bands at 89 k-points) to 27 s (bands at 320 k-points) on 4 vCPUs (AMD EPYC), summing to 59 s.", "BoltzTraP2, band interpolation and Boltzmann transport, 2 runs (5 atoms, 3 bands): 8 s (89 irreducible k-points) and 8 s (210 irreducible k-points) on 4 vCPUs (AMD EPYC).", "Together these used 5.0 vCPU-minutes."]}}